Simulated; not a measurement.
{"formula": "CrFeAs4", "space_group": "P2/m", "property": "magnetic moments under pressure", "method": {"name": "r²SCAN, from cells of slightly less and more volume with the shape and atoms relaxed, at 0 K", "program": "dft", "known_error": "In our tests of r²SCAN on three strongly magnetic metals, the net moment's fall with pressure was within 12% of the measured one in two of them, but three times too small in YFe₂, and in 29 crystals whose d ln m/d ln V was 1 or more, another meta-GGA found no magnetic order in half, and typically differed by a factor of two in the rest."}, "notes": ["The remaining notes are on the crystal's structure and ground state.", "r²SCAN puts the magnetic metals Cr, Fe and Co too low in energy beside many of their compounds, so one that has been made can seem unstable, most of all where that element is among its competing phases.", "r²SCAN can give a metal moments that are too large, or that the real one lacks, and can choose the wrong order."], "values": {"log_moment_slope_with_log_volume": 1.83, "hydrostatic_bulk_modulus_GPa": 105}, "structure": {"cell": {"a": 5.363, "b": 2.978, "c": 6.18, "beta": 89.89}, "sites": [["Cr", "1a", 0, 0, 0], ["Fe", "1h", 0.5, 0.5, 0.5], ["As", "2m", 0.1821, 0, 0.3759], ["As", "2n", 0.3356, 0.5, 0.8604]], "relaxed_in": "r²SCAN", "starting_structure": "a calculated one from the Materials Project"}, "ground_state": {"method": "r²SCAN", "program": "dft", "energy_above_hull_meV_per_atom": 28, "magnetic_order": "antiferromagnetic"}, "notes_on_the_results": {"notes": ["With 2% less and more volume (steps of 0.02 in ln V), and the shape and atoms relaxed, in the same magnetic order, the pressure changes by +2.20 and −1.99 GPa, which is a bulk modulus of 105 GPa. Each 1% of volume changes a by 0.22%, b by 0.50% and c by 0.29%, and the angles too.", "The integral of the spin density's size, which is 0.70 μB per atom, changes by −3.61% when squeezed and by +3.70% when stretched, so d ln m/d ln V is 1.83."]}, "run_times": {"this_property": ["r²SCAN relaxation in a fixed cell, 11 runs (12 atoms, 480 k-points, spin-polarised): from 43 s (4 steps) to 2.6 min (3 steps) on 16 vCPUs, summing to 16 min."]}}